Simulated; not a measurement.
{"series": "The ions of Cu(dmap)X, in the gas", "what_changes": "the ligand X", "about": "These values are gathered from the members' own records, and the series may have further members that aren't given here. A pair of members is compared in the methods that have both. The methods disagree on it if two put it in opposite orders, each by more than any stated margin, and it's otherwise too close to tell if one is within that margin. Signs are counted likewise. A percentage is null where the mean size is within the margin. Agreement between methods doesn't show that they're right.", "quantities": [{"quantity": "the vertical ionisation energy, in eV", "methods_and_checks": ["Single points in PySCF, in a triple-zeta basis with diffuse functions (quadruple zeta for CCSD(T)), on ωB97X-D3(BJ) structures, with a shared spin–orbit shift and, unless the value is vertical, zero-point energy. A member may never have been made. The check that follows covers only the members that are marked as within it. On 24 measured vertical ionisation energies of transition metals' compounds (d⁰ and d¹⁰ halides and oxides, metallocenes and two carbonyls), ωB97M-V is off by a mean of 0.22 eV (2.3%), which passes the limit of 5% that was set beforehand, as do its trends."], "members": [{"member": "CuH(dmap) (X = H)", "ωB97M-V": 8.41, "PBE0-D3(BJ)": 8.21, "r²SCAN-D4": 7.99, "B2GP-PLYP-D3(BJ)": 8.59}, {"member": "CuF(dmap) (X = F)", "ωB97M-V": 8.85, "PBE0-D3(BJ)": 8.61, "r²SCAN-D4": 8.22, "B2GP-PLYP-D3(BJ)": 9.03}, {"member": "Cu(OH)(dmap) (X = OH, hydroxo)", "ωB97M-V": 8.53, "PBE0-D3(BJ)": 8.28, "r²SCAN-D4": 7.93, "B2GP-PLYP-D3(BJ)": 8.72}, {"member": "Cu(dmap)2 (X = dmap, 1-dimethylamino-2-propoxo)", "note": "ωB97M-V lies 0.35 eV outside the other functionals' range for this value, so the main value is unsure. In smaller compounds of transition metals where it did so, CCSD(T) usually lay towards the others.", "ωB97M-V": 7.2, "PBE0-D3(BJ)": 6.85, "r²SCAN-D4": 6.31, "B2GP-PLYP-D3(BJ)": 6.32}], "agreement": {"margin": 0.05, "all methods": {"on_each_member's_sign": {"agree": 4, "disagree": 0}, "on_each_pair's_order": {"agree": 5, "disagree": 1}}, "PBE0-D3(BJ) against ωB97M-V": {"on_each_member's_sign": {"agree": 4, "disagree": 0}, "on_each_pair's_order": {"agree": 6, "disagree": 0}, "mean_difference": -0.26, "mean_absolute_difference_as_percent_of_the_mean_size": 3.2, "mean_absolute_difference_in_changes_between_members_as_percent_of_their_mean_size": 9.1}, "r²SCAN-D4 against ωB97M-V": {"on_each_member's_sign": {"agree": 4, "disagree": 0}, "on_each_pair's_order": {"agree": 5, "disagree": 1}, "mean_difference": -0.635, "mean_absolute_difference_as_percent_of_the_mean_size": 7.7, "mean_absolute_difference_in_changes_between_members_as_percent_of_their_mean_size": 28.4}, "B2GP-PLYP-D3(BJ) against ωB97M-V": {"on_each_member's_sign": {"agree": 4, "disagree": 0}, "on_each_pair's_order": {"agree": 6, "disagree": 0}, "mean_difference": -0.0825, "mean_absolute_difference_as_percent_of_the_mean_size": 4.3, "mean_absolute_difference_in_changes_between_members_as_percent_of_their_mean_size": 63.3}}}, {"quantity": "the adiabatic ionisation energy, in eV", "methods_and_checks": ["Single points in PySCF, in a triple-zeta basis with diffuse functions (quadruple zeta for CCSD(T)), on ωB97X-D3(BJ) structures, with a shared spin–orbit shift and, unless the value is vertical, zero-point energy. A member may never have been made. Each ion has the lowest form that any start reached. Other isomers weren't searched for, and may lie lower. The check that follows covers only the members that are marked as within it. On 23 measured adiabatic ionisation energies of transition metals' compounds (small oxides, carbonyls, Cp compounds and three monofluorides), ωB97M-V is off by a mean of 0.22 eV (2.9%), which passes the limit of 5% that was set beforehand, as do its trends."], "members": [{"member": "CuH(dmap) (X = H)", "note": "CuH(dmap)⁺ has 1 stretched or broken Cu–H bond (2.82 Å) and 1 new O–H contact at a bonding distance (0.97 Å). So this value isn't comparable with an intact ion's.", "ωB97M-V": 5.18, "PBE0-D3(BJ)": 5.31, "r²SCAN-D4": 5.8, "B2GP-PLYP-D3(BJ)": 4.61}, {"member": "CuF(dmap) (X = F)", "note": "In ωB97M-V the form found of CuF(dmap)⁺ lies 0.92 eV above CuF and dmap⁺ (rearranged), so it's at best metastable, and a loose complex of those would be lower. The singlet of CuF(dmap)⁺ lies too close to its triplet to be sure of its spin.", "ωB97M-V": 8.61, "PBE0-D3(BJ)": 8.43, "r²SCAN-D4": 8.16, "B2GP-PLYP-D3(BJ)": 8.74}, {"member": "Cu(OH)(dmap) (X = OH, hydroxo)", "note": "In ωB97M-V the form found of Cu(OH)(dmap)⁺ lies 0.71 eV above Cu(OH) and dmap⁺ (rearranged), so it's at best metastable, and a loose complex of those would be lower. The singlet of Cu(OH)(dmap)⁺ lies too close to its triplet to be sure of its spin.", "ωB97M-V": 8.26, "PBE0-D3(BJ)": 8.07, "r²SCAN-D4": 7.82, "B2GP-PLYP-D3(BJ)": 8.42}, {"member": "Cu(dmap)2 (X = dmap, 1-dimethylamino-2-propoxo)", "ωB97M-V": 6.72, "PBE0-D3(BJ)": 6.48, "r²SCAN-D4": 5.99, "B2GP-PLYP-D3(BJ)": 6.02}], "agreement": {"margin": 0.05, "all methods": {"on_each_member's_sign": {"agree": 4, "disagree": 0}, "on_each_pair's_order": {"agree": 6, "disagree": 0}}, "PBE0-D3(BJ) against ωB97M-V": {"on_each_member's_sign": {"agree": 4, "disagree": 0}, "on_each_pair's_order": {"agree": 6, "disagree": 0}, "mean_difference": -0.12, "mean_absolute_difference_as_percent_of_the_mean_size": 2.6, "mean_absolute_difference_in_changes_between_members_as_percent_of_their_mean_size": 9.5}, "r²SCAN-D4 against ωB97M-V": {"on_each_member's_sign": {"agree": 4, "disagree": 0}, "on_each_pair's_order": {"agree": 6, "disagree": 0}, "mean_difference": -0.25, "mean_absolute_difference_as_percent_of_the_mean_size": 7.8, "mean_absolute_difference_in_changes_between_members_as_percent_of_their_mean_size": 34.3}, "B2GP-PLYP-D3(BJ) against ωB97M-V": {"on_each_member's_sign": {"agree": 4, "disagree": 0}, "on_each_pair's_order": {"agree": 6, "disagree": 0}, "mean_difference": -0.245, "mean_absolute_difference_as_percent_of_the_mean_size": 5.4, "mean_absolute_difference_in_changes_between_members_as_percent_of_their_mean_size": 27.7}}}, {"quantity": "the adiabatic electron affinity, in eV", "methods_and_checks": ["Single points in PySCF, in a triple-zeta basis with diffuse functions (quadruple zeta for CCSD(T)), on ωB97X-D3(BJ) structures, with a shared spin–orbit shift and, unless the value is vertical, zero-point energy. A member may never have been made. Each ion has the lowest form that any start reached. Other isomers weren't searched for, and may lie lower. The check that follows covers only the members that are marked as within it. On 36 measured adiabatic electron affinities of transition metals' compounds (mostly oxides and carbonyls, with only two halides), ωB97M-V is off by a mean of 0.20 eV (9.8%), which passes the limit of 12% that was set beforehand, as do its trends."], "members": [{"member": "CuH(dmap) (X = H)", "ωB97M-V": 1.74, "PBE0-D3(BJ)": 1.6, "r²SCAN-D4": 1.56, "B2GP-PLYP-D3(BJ)": 2.32}, {"member": "CuF(dmap) (X = F)", "ωB97M-V": 1.82, "PBE0-D3(BJ)": 1.65, "r²SCAN-D4": 1.63, "B2GP-PLYP-D3(BJ)": 2.39}, {"member": "Cu(OH)(dmap) (X = OH, hydroxo)", "note": "Cu(OH)(dmap)⁻ has 1 stretched or broken Cu–N bond (4.85 Å). So this value isn't comparable with an intact ion's. The double hybrid lies 0.60 eV outside the other functionals' range for this value. Either side may be wrong, as where one determinant describes a species badly.", "ωB97M-V": 1.78, "PBE0-D3(BJ)": 1.61, "r²SCAN-D4": 1.56, "B2GP-PLYP-D3(BJ)": 2.38}, {"member": "Cu(dmap)2 (X = dmap, 1-dimethylamino-2-propoxo)", "note": "Cu(dmap)2⁻ has 2 stretched or broken Cu–N bonds (3.05, 3.90 Å). So this value isn't comparable with an intact ion's.", "ωB97M-V": 0.94, "PBE0-D3(BJ)": 0.79, "r²SCAN-D4": 0.7, "B2GP-PLYP-D3(BJ)": 1.43}], "agreement": {"margin": 0.05, "all methods": {"on_each_member's_sign": {"agree": 4, "disagree": 0}, "on_each_pair's_order": {"agree": 3, "disagree": 0, "too_close_to_tell": 3}}, "PBE0-D3(BJ) against ωB97M-V": {"on_each_member's_sign": {"agree": 4, "disagree": 0}, "on_each_pair's_order": {"agree": 3, "disagree": 0, "too_close_to_tell": 3}, "mean_difference": -0.157, "mean_absolute_difference_as_percent_of_the_mean_size": 10.0, "mean_absolute_difference_in_changes_between_members_as_percent_of_their_mean_size": 4.1}, "r²SCAN-D4 against ωB97M-V": {"on_each_member's_sign": {"agree": 4, "disagree": 0}, "on_each_pair's_order": {"agree": 4, "disagree": 0, "too_close_to_tell": 2}, "mean_difference": -0.208, "mean_absolute_difference_as_percent_of_the_mean_size": 13.2, "mean_absolute_difference_in_changes_between_members_as_percent_of_their_mean_size": 7.8}, "B2GP-PLYP-D3(BJ) against ωB97M-V": {"on_each_member's_sign": {"agree": 4, "disagree": 0}, "on_each_pair's_order": {"agree": 4, "disagree": 0, "too_close_to_tell": 2}, "mean_difference": 0.56, "mean_absolute_difference_as_percent_of_the_mean_size": 35.7, "mean_absolute_difference_in_changes_between_members_as_percent_of_their_mean_size": 12.7}}}, {"quantity": "the peak of the total cross section for ionisation by electrons, in Å²", "methods_and_checks": ["The binary-encounter-Bethe (BEB) model, on PySCF's Hartree–Fock orbitals with its threshold moved to DFT's ionisation energy, or on G₀W₀'s levels from ωB97X-D3(BJ). Both have core potentials beyond Ne. On 1 measured peak cross section of a transition metal's compound, BEB on Hartree–Fock's levels is off by 0.30 Å² (2.0%), but that is too few to judge."], "members": [{"member": "CuH(dmap) (X = H)", "BEB on Hartree–Fock's levels": 18.7, "BEB on G₀W₀'s levels": 21.1}, {"member": "CuF(dmap) (X = F)", "BEB on Hartree–Fock's levels": 18.6, "BEB on G₀W₀'s levels": 21.2}, {"member": "Cu(OH)(dmap) (X = OH, hydroxo)", "BEB on Hartree–Fock's levels": 19.8, "BEB on G₀W₀'s levels": 22.5}, {"member": "Cu(dmap)2 (X = dmap, 1-dimethylamino-2-propoxo)", "BEB on Hartree–Fock's levels": 34.5, "BEB on G₀W₀'s levels": 40.6}], "agreement": {"BEB on G₀W₀'s levels against BEB on Hartree–Fock's levels": {"on_each_member's_sign": {"agree": 4, "disagree": 0}, "on_each_pair's_order": {"agree": 5, "disagree": 1}, "mean_difference": 3.45, "mean_absolute_difference_as_percent_of_the_mean_size": 15.1, "mean_absolute_difference_in_changes_between_members_as_percent_of_their_mean_size": 23.0}}}, {"quantity": "the mean static electronic polarisability, in Å³", "methods_and_checks": ["ωB97M-V without its VV10 term, in PySCF, with all electrons in x2c-TZVPPall and diffuse functions. The polarisability is the electronic part alone, from the dipole in small static fields. The check that follows covers only the members that are marked as within it. On 16 measured polarisabilities (of hydrides, halides, three metallocenes and OsO4), ωB97M-V is off by a mean of 0.31 Å³ (3.6%), which passes the limit of 6% that was set beforehand, as do its trends."], "members": [{"member": "CuH(dmap) (X = H)", "ωB97M-V": 15.6}, {"member": "CuF(dmap) (X = F)", "ωB97M-V": 14.5}, {"member": "Cu(OH)(dmap) (X = OH, hydroxo)", "ωB97M-V": 15.6}, {"member": "Cu(dmap)2 (X = dmap, 1-dimethylamino-2-propoxo)", "ωB97M-V": 26.0}]}]}